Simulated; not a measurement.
{"formula": "SrGd2O4", "space_group": "Fd-3m", "property": "effective masses", "method": {"name": "r²SCAN without spin–orbit coupling or phonons, as the bare bands' conductivity masses, averaged over each edge's carriers at 300 K", "program": "The DFT code and BoltzTraP2 26.3.1", "known_error": "We have no test on magnets, whose masses depend strongly on the functional."}, "notes": ["The distance to the next band is the least at one k-point, among the states within 0.1 eV of the edge.", "The masses are averaged over magnetic domains.", "Spin–orbit coupling on its heavy atoms can change the masses markedly.", "The moments are held in their order, which a real crystal may have lost at 300 K. Another order, even of nearly the same energy, can halve or double a heavy mass.", "The remaining notes are on the crystal's structure and ground state.", "The gap in r²SCAN is typically 20 to 30% too narrow, by our tests.", "r²SCAN can choose the wrong magnetic order, or give one to a crystal that really has none."], "values": {"electron_mass_mₑ": 0.48, "electron_density_of_states_mass_mₑ": 0.47, "effective_density_of_conduction_states_at_300_K_per_cm3": 8e+18, "conduction_bottom_at": "Γ", "distance_to_the_next_conduction_band_of_its_spin_eV": 0.35, "hole_mass_mₑ": 1.5, "hole_density_of_states_mass_mₑ": 2.0, "effective_density_of_valence_states_at_300_K_per_cm3": 6.9e+19, "valence_top_at": "X", "distance_to_the_next_valence_band_of_its_spin_eV": 0.24}, "structure": {"origin_choice": 2, "cell": {"a": 9.913}, "sites": [["Sr", "8a", 0.125, 0.125, 0.125], ["Gd", "16d", 0.5, 0.5, 0.5], ["O", "32e", 0.2661, 0.2661, 0.2661]], "relaxed_in": "r²SCAN", "starting_structure": "a guess, made by putting other elements into a known structure and scaling its cell"}, "ground_state": {"method": "r²SCAN", "program": "dft", "energy_above_hull_meV_per_atom": 26, "magnetic_order": "antiferromagnetic"}, "notes_on_the_results": {"notes": ["The remaining notes are on the crystal's structure and ground state.", "The crystal lies 26 meV per atom above another structure of this formula, a measured one (COD 1532402) in space group Pnma."]}, "run_times": {"this_property": ["r²SCAN single point with band energies, 6 runs (14 atoms, 6×6×6 k-mesh, spin-polarised): from 14 s (bands at 46 k-points) to 30 s (bands at 320 k-points) on 16 vCPUs (AMD EPYC), summing to 2.4 min.", "BoltzTraP2, band interpolation and Boltzmann transport (14 atoms, 14 bands, 537 irreducible k-points): 21 s on 4 vCPUs (AMD EPYC).", "Together these used 39 vCPU-minutes."]}}